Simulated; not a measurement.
{"material": "amorphous W₆₁Ni₃₉", "nominal_atomic_percent": {"Ni": 39.0, "W": 61.0}, "how_its_cells_were_made": "The learned potential PET-MAD-S 1.6 cooled 6 melts of about 100 atoms (starting temperature 2500 to 2700 K) at 20 to 21 K/ps, with its pressure corrected to DFT's, to 45% of their starting temperature, and then to 300 K in a few ps. VASP, in r²SCAN at one k-point, without spin, then relaxed each glass's atoms and volume at 0 K. So fast a quench leaves more disorder than a real glass has, and the composition may really crystallise or unmix.", "cell": "Number 3 of 6. One cell's values scatter about the glass's.", "atoms_in_the_cell": {"Ni": 39, "W": 61}, "structure": {"method": "A learned potential's quench, relaxed in r²SCAN by VASP.", "cubic_cell_side_angstrom": 11.195, "positions_angstrom": {"Ni": [[10.0, 3.12, 4.9], [5.7, 8.8, 3.67], [8.38, 8.64, 7.97], [6.35, 6.47, 0.67], [10.08, 9.26, 1.94], [0.07, 6.13, 1.89], [7.86, 1.62, 8.25], [0.66, 0.35, 7.82], [0.87, 2.71, 3.31], [7.88, 9.49, 5.73], [2.15, 6.13, 0.71], [10.91, 9.23, 8.69], [1.06, 3.57, 5.59], [2.55, 2.31, 6.95], [5.64, 1.52, 9.55], [9.93, 1.93, 7.11], [2.6, 1.66, 4.65], [4.28, 5.77, 1.54], [2.08, 8.5, 4.18], [5.91, 8.4, 7.67], [2.75, 10.39, 1.22], [4.61, 7.33, 10.83], [11.09, 5.0, 4.05], [5.56, 6.14, 8.88], [3.81, 8.07, 8.75], [1.32, 1.14, 9.92], [5.42, 2.33, 0.77], [2.54, 8.41, 10.81], [3.39, 1.05, 8.62], [10.94, 7.44, 3.87], [3.24, 3.62, 0.83], [7.6, 5.47, 10.12], [0.87, 3.99, 1.03], [9.14, 5.57, 2.72], [4.56, 10.35, 7.99], [2.71, 3.21, 9.61], [2.04, 4.78, 7.47], [4.23, 3.86, 7.93], [10.65, 2.64, 10.69]], "W": [[1.36, 7.27, 8.02], [10.09, 9.89, 4.51], [6.88, 8.04, 9.92], [6.53, 3.77, 8.5], [3.67, 10.42, 3.83], [8.1, 3.44, 6.48], [0.7, 5.03, 9.81], [1.12, 10.95, 3.23], [3.55, 1.13, 11.0], [9.76, 4.96, 0.1], [2.18, 9.97, 8.9], [4.06, 8.27, 1.81], [5.42, 1.63, 6.97], [9.33, 3.95, 8.82], [10.73, 5.11, 6.93], [8.74, 7.19, 0.84], [7.93, 2.61, 10.7], [4.09, 6.22, 6.89], [6.4, 7.41, 5.59], [7.65, 10.53, 3.26], [5.69, 10.48, 5.7], [7.73, 6.08, 7.53], [3.14, 5.79, 9.6], [7.33, 4.35, 1.31], [8.38, 7.99, 3.68], [2.94, 11.16, 6.27], [5.0, 3.92, 2.97], [4.77, 9.94, 10.45], [9.91, 1.05, 3.34], [8.02, 0.96, 5.36], [5.89, 4.69, 5.63], [9.87, 3.18, 1.99], [7.1, 11.19, 11.06], [0.5, 10.16, 0.04], [5.26, 10.94, 1.85], [0.91, 9.4, 6.26], [3.28, 1.65, 2.39], [6.98, 10.62, 8.29], [9.52, 0.56, 0.85], [7.72, 3.58, 3.84], [9.14, 9.35, 10.52], [7.29, 1.69, 2.21], [1.62, 6.33, 5.44], [5.41, 1.56, 4.31], [9.7, 6.82, 9.11], [8.72, 5.74, 5.1], [0.91, 1.4, 1.15], [6.85, 8.88, 1.31], [0.31, 1.04, 5.46], [3.49, 3.88, 5.27], [5.24, 4.4, 10.72], [9.6, 10.65, 7.04], [2.27, 4.88, 2.99], [10.0, 7.7, 6.39], [0.57, 2.85, 8.29], [3.57, 8.65, 6.32], [6.54, 6.22, 3.15], [3.98, 6.61, 4.12], [0.17, 7.54, 10.89], [9.84, 0.59, 9.45], [1.33, 8.27, 1.97]]}}, "density": {"method": "The volume that VASP's r²SCAN gave after the learned potential's quench.", "known_error": "Against 31 measured amorphous metals it was 3% high on average, and its root-mean-square error in a change was 9%.", "g_per_cm3": 16.0}, "resistivity": {"method": "Calculated by the Kubo–Greenwood formula, in r²SCAN without spin, by our plane-wave PAW DFT code, at 500 eV on a shifted 3×3×3 mesh. The formula's delta function is broadened to a half-width of 0.1 eV at 1/e of its height. The conductivity is averaged over the axes. The structure is VASP's relaxed one, with no thermal motion, so the temperature enters only by the Fermi function. Spin–orbit coupling, localisation beyond the cell, and a real sample's impurities, voids and surfaces are left out.", "known_error": "It narrowly missed our bar on 93 measured amorphous metals with under 40% of Mn, Fe and Co. It was about 10% low on average, and the root-mean-square error of the logarithm was 26% (32% among films), against 53% for one constant. By a split made afterwards, the 71 that are based on transition metals give 21% against 28%, with 83% of clearly different pairs in the right order, where our bar is 85%. All ten that measure over 300 µΩ cm came out at 0.4 to 0.7 of that. Only one of the 93 held nitrogen, and none was a boride or phosphide of an early transition metal.", "at_300_k_microohm_cm": 145.0, "at_other_broadenings_microohm_cm": {"0.05 eV": 146.0, "0.2 eV": 144.0, "0.4 eV": 135.0}, "notes_on_the_results": {"cautions": ["Among the checked alloys that were calculated at 100 to 200 µΩ cm, one constant did as well as this method (22%), so a small difference from another such alloy may not be real."]}}, "density_of_states": {"method": "Our sums over the same levels, in r²SCAN without spin, by our plane-wave PAW DFT code, each broadened by exp(−x²/s²) with s = 0.15 eV, and counting both spins.", "known_error": "It wasn't checked against measurements. A measured Sommerfeld coefficient is larger than the bare one, by the electrons' coupling to vibrations and spins.", "at_the_fermi_level_per_ev_and_atom": 0.77}, "run_times": ["r²SCAN ground state and Kubo–Greenwood sums in our DFT code (100 atoms): 279 s on 16 vCPUs (AMD EPYC)."]}